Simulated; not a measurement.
{"formula": "Tb5Si3C", "space_group": "P6_3/mcm", "property": "Bader charges", "method": {"name": "r²SCAN, with Bader's analysis of the density", "program": "our DFT code", "known_error": "In our tests on ten compounds of lanthanides with 4f in the core, our DFT code's charge on the lanthanide was 0.03 to 0.08 e higher than VASP's, and no other element's differed by more."}, "notes": ["Sites are numbered by element in the order of the structure's list, and are given only where an element's atoms differ by 0.05 e or more.", "A Bader charge is not an oxidation state: in a salt it's usually smaller, and in an alloy it also counts how the atoms share the space.", "Our own script averages the atoms' charges, and gives any maximum of the density on a bond between two like atoms of a non-metal or metalloid to those atoms.", "Electrons between the atoms, as in an electride, count as an atom's unless the density has a maximum there.", "The remaining notes are on the crystal's structure and ground state.", "Tb is calculated as trivalent, with its 4f electrons held in the core, so their moment and levels are left out. Its PAW file is pslibrary's, regenerated with an added f projector that was set by agreement with VASP."], "values": {"mean_charges_e": {"Tb": 1.52, "Si": -1.87, "C": -1.98}, "charges_of_unlike_sites_e": {"Tb1": 1.43, "Tb2": 1.58}, "mean_basin_volumes_Å3": {"Tb": 17.9, "Si": 31.8, "C": 16.9}}, "structure": {"cell": {"a": 8.475, "c": 6.494}, "sites": [["Tb", "4d", "1/3", "2/3", 0], ["Tb", "6g", 0.2219, 0, 0.25], ["Si", "6g", 0.589, 0, 0.25], ["C", "2b", 0, 0, 0]], "relaxed_in": "r²SCAN", "starting_structure": "a calculated one from the Materials Project"}, "ground_state": {"method": "r²SCAN", "program": "our DFT code", "energy_above_hull_meV_per_atom": 51, "magnetic_order_without_4f_moments": "none"}, "run_times": {"this_property": ["Our DFT code, r²SCAN single point with Bader charges (18 atoms, 288 k-points): 11 s on 16 vCPUs (AMD EPYC)."]}}